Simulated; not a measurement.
{"formula": "MgFeRhIr", "space_group": "F-43m", "property": "orbital make-up of the electronic states", "method": {"name": "r²SCAN, with Löwdin's projections of the states", "program": "our DFT code", "known_error": "In our tests on 61 crystals, our DFT code and VASP agreed within 0.05 eV on a centre and 1 point on a share nine times in ten, but another choice of orbitals often changes a share by 10 to 60% of itself, and typically moves a centre by 0.1 eV, or by 0.3 for an early metal's d and 0.7 for a metal's p."}, "notes": ["Our DFT code projects the states on free atoms' orbitals, made orthogonal by Löwdin's method, and our own script averages over energy, so counts and shares are approximate.", "A shell's centre is the mean energy of the middle 80% of its filled states, over all its element's atoms, and its marks are the means around their 10% and 90% points. Its count includes its share of the bonds, so a formally empty shell has one too.", "Energies are from the Fermi level, and states are counted down to −12 eV. A shell may have gaps between its marks, so its centre is a mean and needn't be a level. Weight in a distant band can pull a mark far out, and the centre too.", "Densities of states are of both spins, and are converged to about 5%, except beside narrow peaks and in dips. Those at the Fermi level are averaged over about 0.1 eV, so beside a steep edge they take in its tail.", "The rest of the states lies in shells that aren't named, such as most elements' outer s, or in no orbital, as between the atoms. Most metals' empty p shells aren't projected on, so their neighbours' counts and shares take in part of that weight.", "These states are calculated without spin–orbit coupling, which would split Ir 5d.", "The remaining notes are on the crystal's structure and ground state.", "r²SCAN puts the magnetic metals Cr, Fe and Co too low in energy beside many of their compounds, so one that has been made can seem unstable, most of all where that element is among its competing phases.", "r²SCAN can give a metal moments that are too large, or that the real one lacks, and can choose the wrong order."], "structure": {"cell": {"a": 6.059}, "sites": [["Mg", "4a", 0, 0, 0], ["Fe", "4b", 0.5, 0.5, 0.5], ["Rh", "4c", 0.25, 0.25, 0.25], ["Ir", "4d", 0.75, 0.75, 0.75]], "relaxed_in": "r²SCAN", "starting_structure": "a calculated one from the Alexandria database"}, "values": {"filled_shells": {"Fe 3d": {"electrons_per_atom": 6.4, "centre_eV": -3.54, "lower_mark_eV": -5.1, "upper_mark_eV": -1.1}, "Rh 4d": {"electrons_per_atom": 8.6, "centre_eV": -2.36, "lower_mark_eV": -4.5, "upper_mark_eV": -0.7}, "Ir 5d": {"electrons_per_atom": 8.4, "centre_eV": -2.48, "lower_mark_eV": -4.6, "upper_mark_eV": -0.7}}, "states_at_the_fermi_level_per_eV_per_atom": 0.36, "mean_states_per_eV_per_atom_in_ranges_from_the_fermi_level": {"−1.5 to 0 eV": 1.08, "−0.3 to 0 eV": 0.56, "0 to 0.3 eV": 0.29, "0 to 1.5 eV": 0.5}, "shares_at_the_fermi_level_percent": {"Ir 5d": 31, "Rh 4d": 28, "Fe 3d": 14, "the rest": 26}, "states_at_the_fermi_level_per_eV_per_atom_of_its_element": {"Fe 3d": 0.21, "Rh 4d": 0.41, "Ir 5d": 0.45}}, "ground_state": {"method": "r²SCAN", "program": "our DFT code", "energy_above_hull_meV_per_atom": 14, "magnetic_order": "ferromagnetic"}, "notes_on_the_results": {"notes": ["Within 1.5 eV of the Fermi level the density of states, per eV and atom and averaged over about 0.1 eV, is highest (1.77) at the lower end of that range. Within 1.5 eV of the Fermi level it is lowest (0.078) at +0.70 eV."]}, "run_times": {"this_property": ["Our DFT code, r²SCAN single point with density of states (4 atoms, 10×10×10 k-mesh, 19×19×19 k-mesh for the density of states, spin-polarised): 49 s on 4 vCPUs (AMD EPYC)."]}}